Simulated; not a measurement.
{"formula": "IrP2", "space_group": "P2_1/c", "property": "large polarons", "method": {"name": "r²SCAN, by Fröhlich's model and Feynman's solution of it, from the band masses, the Born charges and the vibrations at Γ", "program": "dft", "known_error": "In our tests on six simple semiconductors and halides, the electrons' coupling lay within 20% of the value that follows from measurements in five (listed by Devreese, arXiv:cond-mat/0004497) and was half of it in CuCl (whose measured phonon we took from memory), and holes, edges of d or f bands and compounds of Pb, Bi or Po weren't tested."}, "notes": ["Spin–orbit coupling is left out. Where the edge is made of the p, d or f levels of Ir, it can change a mass severalfold, and the other values change with the mass.", "Masses are in electron masses, at the polar phonons' energy from each band edge, and α is the Fröhlich coupling. The model leaves out short-range forces, which can trap a carrier whatever its α.", "Here k is in the reciprocal vectors of the cell that is given."], "caution": "Some of these results are doubtful; see the notes after them.", "structure": {"cell": {"a": 5.771, "b": 5.806, "c": 5.87, "beta": 111.32}, "sites": [["Ir", "4e", 0.2278, 0.0011, 0.2085], ["P", "4e", 0.1654, 0.1235, 0.8119], ["P", "4e", 0.3422, 0.6183, 0.1298]], "relaxed_in": "r²SCAN", "starting_structure": "a calculated one from the Materials Project"}, "values": {"electron_frohlich_coupling": 0.28, "electron_polaron_binding_meV": 13, "electron_polaron_mass_m_e": 0.88, "hole_frohlich_coupling": 0.213, "hole_polaron_binding_meV": 9.8, "hole_polaron_mass_m_e": 0.46, "mean_longitudinal_polar_phonon_meV": 46}, "ground_state": {"method": "r²SCAN", "program": "dft", "energy_above_hull_meV_per_atom": 0, "magnetic_order": "none"}, "notes_on_the_results": {"notes": ["ε∞ is 15.03 and ε₀ is 20.3, and 1/ε∞ − 1/ε₀, as a mean over directions, is 0.0172. The longitudinal polar modes that screen most lie between 42 and 58 meV.", "Electrons, at Γ: the conductivity mass is 0.84, and α uses ⟨√m⟩² = 0.90. Summed over the polar modes, α is 0.28, and with a mean phonon of 46 meV the length √(ħ/2mω) is 9.6 Å. The polaron is bound by 12.9 meV, and its mass is 0.88. With the band's anisotropy, the coupling is taken to add to the polaron's mass as α = 0.31 would in a round band.", "Holes, at a point near k = (0.45, 0.49, −0.52): the conductivity mass is 0.44, and α uses ⟨√m⟩² = 0.51, over 2 bands. Summed over the polar modes, α is 0.21, and with a mean phonon of 46 meV the length √(ħ/2mω) is 12.8 Å. The polaron is bound by 9.8 meV, and its mass is 0.46. With the band's anisotropy, the coupling is taken to add to the polaron's mass as α = 0.26 would in a round band. By direction and band, the masses run from about 0.19 to 2.0 or more, so one mass stands for them only roughly. Another valley at the zone-boundary point k = (0.5, 0, 0), 0.10 eV further from the gap, is left out.", "With so narrow a calculated gap, ε∞ and a light band's mass can be far off, and the polarons' values with them.", "The remaining notes are on the crystal's structure and ground state.", "At its size, the gap in r²SCAN is typically 20 to 40% too narrow, by our tests, and can be under half the real one."]}, "run_times": {"this_property": ["r²SCAN DFPT Γ-point phonons, permittivity and Born charges with their ground state (12 atoms, 80 k-points, 80-point k-mesh for the density and further k-points of its own for the field's response): 34 s on 16 vCPUs (AMD EPYC).", "r²SCAN single point with band energies, 2 runs (12 atoms, 128 k-points): 8 s (bands at 105 k-points) and 9 s (bands at 393 k-points) on 16 vCPUs.", "r²SCAN single point with band energies, 4 runs (12 atoms, 128 k-points): from 9 s (bands at 1 k-point) to 11 s (bands at 33 k-points) on 4 vCPUs (AMD EPYC), summing to 39 s.", "Together these used 16 vCPU-minutes."]}}